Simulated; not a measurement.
{"formula": "SrSc2(SeO3)4", "space_group": "P-1", "property": "point defect", "of": {"defect": "N on O's site", "site": ["O", "2i", 0.2837, 0.0168, 0.6795]}, "method": {"name": "HSE06 supercell at one k-point, with the atoms held where r²SCAN left them after a search in PBEsol, and corrected for its size", "program": "VASP 6.6.1, with our DFT code for the band gap and the permittivities, and pydefect 0.10.1 for the correction"}, "notes": ["Only the nearest neighbours are listed, so longer bonds may be left out.", "The remaining notes are on the crystal's structure and ground state.", "The gap in r²SCAN is typically 20 to 30% too narrow, by our tests."], "caution": "Some of these results are doubtful; see the notes after them.", "values": {"host_band_gap_eV": 5.63, "stable_charges": null, "transition_levels": [{"charges": "+3/+2", "above_valence_band_eV": 1.31, "below_conduction_band_eV": 4.31}, {"charges": "+2/0", "above_valence_band_eV": null, "below_conduction_band_eV": null}, {"charges": "0/-1", "above_valence_band_eV": 1.88, "below_conduction_band_eV": 3.75}]}, "structure": {"cell": {"a": 5.323, "b": 7.026, "c": 7.769, "alpha": 85.86, "beta": 89.14, "gamma": 84.6}, "sites": [["Sr", "1a", 0, 0, 0], ["Sc", "1b", 0, 0, 0.5], ["Sc", "1e", 0.5, 0.5, 0], ["Se", "2i", 0.0111, 0.5472, 0.7337], ["Se", "2i", 0.478, 0.1924, 0.6921], ["O", "2i", 0.023, 0.7098, 0.5642], ["O", "2i", 0.1489, 0.6528, 0.8983], ["O", "2i", 0.2365, 0.9385, 0.2835], ["O", "2i", 0.2837, 0.0168, 0.6795], ["O", "2i", 0.3016, 0.4285, 0.2198], ["O", "2i", 0.4161, 0.2388, 0.9029]], "relaxed_in": "r²SCAN", "starting_structure": "a guess, made by putting other elements into another crystal's structure, and relaxing or resizing it with learned potentials"}, "ground_state": {"method": "r²SCAN", "program": "our DFT code", "energy_above_hull_meV_per_atom": 2, "magnetic_order": "none"}, "notes_on_the_results": {"notes": ["Charges from +3 to −1 were calculated, in a supercell of 76 atoms whose images lie 10.6 Å apart. There, at one mean-value k-point, away from Γ, VASP relaxed 19 defect structures with PBEsol, and then, with r²SCAN, the best at each charge that the defect held. A relaxation stops, often at its first step in the second functional, once it is predicted to gain under 4 meV more in the first or 8 meV in the second, and that gain is counted. One that runs out of steps may have up to 50 meV left. The size correction (after Kumagai and Oba) uses a static permittivity of 9 to 46 by axis. Of three sites it is on the one that is lowest at a charge of −1, by 0.08 and 0.19 eV in PBEsol. Its other charges were started only there, and on another site its levels may differ. Of the six sites that O has, only three were calculated.", "VASP then ran HSE06 on five of the defect's structures and on the perfect cell, with the atoms held. Those are the states that were stable in r²SCAN or might become so, and the hybrid hasn't tested any other charge. The valence-band top is the perfect cell's highest level, moved by r²SCAN's step from its k-point to the true top, and the gap of 5.6 eV is HSE06's by our DFT code.", "The study in r²SCAN has these doubts. The closed shell at a charge of +1 came out unstable beside a stable open one, from whose structure it wasn't started. So a lower form or spin of it may have been missed, and its energy and levels aren't settled. The hybrid ran only on its structures, so a level beside a charge of +1 isn't settled here either.", "As the Fermi level rises through the gap, the defect's charge seems to go from +3 to +2, then 0, then −1. (+3/+2) lies 1.31 eV above the valence-band top and 4.31 eV below the conduction-band bottom. (+2/0) isn't settled, and came out 1.75 eV above the valence-band top and 3.88 eV below the conduction-band bottom. It takes more than one electron at once (negative U), and there the charge +1 lies 0.42 eV higher. (0/−1) lies 1.88 eV above the valence-band top and 3.75 eV below the conduction-band bottom.", "Counting from the valence-band top, the study from r²SCAN's energies, in the same gap, has (+3/+2) at 1.27 eV; (+2/0) at 1.66 eV; (0/−1) at 1.82 eV. Not all of that study's levels are settled.", "At a charge of −1, it has 1 Se at 1.68 Å and 1 Sc at 2.03 Å, where O had 1 Se at 1.69 Å and 1 Sc at 2.09 Å. At a charge of 0, with one unpaired electron and 74% of the atoms' spin on one N, it has 1 Se at 1.71 Å and 1 Sc at 2.14 Å, where O had 1 Se at 1.69 Å and 1 Sc at 2.09 Å. At a charge of +2, with one unpaired electron and 91% of the atoms' spin on one N and one O, it has 1 O at 1.27 Å and 1 Sc at 2.23 Å, where O had 1 Se at 1.69 Å and 1 Sc at 2.09 Å (of which 1 Se is now 2.01 Å away), and lies 0.4 Å off the site, and one O atom has moved 1.8 Å towards the defect's site. At a charge of +3, it has 1 O at 1.18 Å, where O had 1 Se at 1.69 Å and 1 Sc at 2.09 Å (of which 1 Sc is now 2.37 Å away and 1 Se is now 2.13 Å away), and lies 0.3 Å off the site, and one O atom has moved 2.1 Å towards the defect's site.", "At a charge of +3, HSE06 leaves a force of 1.0 eV/Å, net of any in the perfect cell, on an atom, so that state might gain up to some tenths of an eV by relaxing.", "HSE06 often makes so wide a gap too narrow, by a few tenths of an eV or, in the widest, by over 2 eV, so levels may lie further from one edge or both than is given, and one just inside the true gap may be missed."], "on_the_method": {"known_error": "Only two deep acceptors' levels were checked, which were 0.06 and 0.13 eV deeper than measured."}}, "run_times": {"this_property": ["Our DFT code, r²SCAN single point (19 atoms, 36 k-points): 10 s on 4 vCPUs (Intel Xeon).", "Our DFT code, HSE06 single point with band energies (19 atoms, 24 k-points, bands at 4 k-points): 1.9 min on 16 vCPUs (AMD EPYC).", "Our DFT code, r²SCAN single point with band energies (19 atoms, 64 k-points, bands at 4 k-points): 9 s on 16 vCPUs (AMD EPYC).", "Our DFT code, r²SCAN DFPT Γ-point phonons, permittivity and Born charges with their ground state (19 atoms, 36 k-points, further k-points of its own for the field's response): 46 s on 16 vCPUs (AMD EPYC).", "pydefect, finite-size charge corrections, 24 runs: 2 to 5 s each on 4 vCPUs, summing to 79 s.", "Its runs, timed or not, include those on the perfect crystal, and the semilocal search for the defect's structures."]}}